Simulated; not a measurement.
{"material": "amorphous SiO₂/largely crystalline HfO₂ with an oxide layer of 75% Zr and 25% Gd", "family": "dipole layers between amorphous silica and largely crystalline hafnia", "design": {"dopant": "Gd", "codopant": "Zr", "share": 75}, "added_cations_1e14_per_cm2": {"Gd": 1.81, "Zr": 5.44}, "method": "Learned potentials made this structure. NEP89 quenched the two films, and PET-MAD relaxed them, and then, with every mass set to 25 u, melted the middle of the stack at 5000 K, held it at 3200 K for 4.5 ps, cooled it to 1400 K in 9 ps and then to 100 K, and relaxed it. r²SCAN in VASP at 420 eV (PAW, Γ point, dipole correction) then relaxed it for up to 12 steps, towards 0.12 eV/Å. Atoms tagged 0 stayed where the potentials put them, and those tagged 2 moved as one body. A threshold shift is the vacuum step of a blank, which is the same stack with a layer of HfO₂, less this stack's. The learned potential is poor for open 4f shells, so it melted Y in place of Gd, and only the DFT relaxation tells the two apart. There Gd is trivalent, with its 4f electrons held in the core, so their levels are left out of the gap. Our DFT code has no PAW file of Eu, Gd or Yb with 4f in the core, so VASP calculated these cells. The undoped ones are our DFT code's.", "check_against_measurements": "This method missed its check: for six elements, differences between mean shifts were 0.32 V off, where 0.25 was allowed and predicting no change gives 0.44. That supports a large change's direction, and not its size. The other quantities are unchecked. Measured with Gd alone, in other stacks: about −0.35 V from a cap of unknown dose, though +0.11 V without the gate's silicon overlayer (Caraveo-Frescas et al., Applied Physics Letters, 2012). No measured shift was compared for Zr.", "limits": "There is no silicon channel, gate metal or fixed charge, and the layer was put at the interface by hand. The potentials have no explicit long-range electrostatics. PET-MAD's energies favour large dipoles more than r²SCAN's do, so it probably exaggerates differences between layers. The slab's free faces can set its gap. The melt's height is fixed by an assumed volume for each oxide, which the added thickness mostly repeats.", "note": "This is one small glass. Its step scatters from glass to glass by 0.6 to 1.2 V, depending on the layer, so only the mean of many is a prediction. A state's shares are of its weight inside VASP's PAW spheres, and another division would give other shares.", "zero_of_the_shifts": "The blank only adds HfO₂ to HfO₂, which should shift nothing, yet its vacuum step lies 0.26 ± 0.05 V from that of the stack with no layer, for an unknown cause. So the zero of these shifts is unsure by about that much, and those from the blank were mostly more negative than the measured ones. This layer's mean shift is negative from the blank and positive from the stack with no layer, so the calculation doesn't show which way it moves a threshold.", "threshold_shift_of_all_cells_V": {"mean": -0.094, "standard_error": 0.072, "cells": 128, "mean_from_the_stack_with_no_layer": 0.171}, "r2SCAN": {"vacuum_step_hafnia_less_silica_eV": -0.179, "slab_gap_eV": 4.293, "highest_filled_state_shares": {"Si": 0.0, "O": 0.92, "Hf": 0.05, "Zr": 0.02, "Gd": 0.01}, "lowest_empty_state_shares": {"Si": 0.08, "O": 0.26, "Hf": 0.62, "Zr": 0.03, "Gd": 0.01}, "threshold_shift_V": -1.361, "largest_force_left_eV_per_angstrom": 0.129, "dopants": {"Gd": {"effective_coordination_number": 5.49, "oxygen_bond_angstrom": 2.288, "share_of_its_oxygens_on_Si": 0.18, "share_of_its_oxygens_on_Hf": 0.82}, "Zr": {"effective_coordination_number": 5.1, "oxygen_bond_angstrom": 2.074, "share_of_its_oxygens_on_Si": 0.33, "share_of_its_oxygens_on_Hf": 0.67}}, "Si_O_Si_bridges": 41, "oxygens_on_one_Si": 13, "O_O_bonds": 0}, "structure_from_the_learned_potentials": {"cell_angstrom": [10.5, 10.5, 30.0], "elements": "Si O Si O O O O Si Si Si O Si Si O O O O O Si O O O Si Si O O Si O O Si Si O Si O O O O O Si O O Si O O O O O Si Si O O O O Si Si O O O O O O Si Si O O O O Si O Si O O O Hf Hf O Hf Hf O Hf Hf O O O O O O O O O Hf Hf Hf O O O O O O O Hf Hf Hf Hf O O O O Hf O O O Hf O O Hf O O O O O Hf O O O O O Hf O O O O Hf O Hf Hf Hf Hf O O O O O Hf Zr O O O Zr O O Zr O O Gd O O O O Gd O Zr O Zr O Zr O", "tags": "11111001000011011001110101010110000100111000010100101100000111001011101122211121121121111122211112121112121211111212221211212212111211111211122111111111111111111111111", "positions_angstrom": [[6.134, 6.752, 9.709], [5.308, 9.271, 16.501], [1.76, 4.393, 10.86], [2.861, 0.734, 12.908], [7.078, 0.718, 9.696], [4.228, 0.771, 6.254], [3.615, 0.023, 8.609], [10.088, 6.374, 10.375], [8.544, 1.323, 6.37], [1.654, 8.799, 6.874], [7.317, 7.693, 6.351], [6.32, 3.353, 6.406], [6.072, 7.75, 12.493], [7.19, 3.37, 10.238], [10.498, 6.438, 8.795], [6.632, 9.078, 13.202], [8.569, 6.166, 10.928], [3.289, 8.769, 6.705], [4.272, 9.977, 7.224], [6.467, 7.775, 10.878], [1.146, 9.64, 12.022], [8.525, 4.105, 12.456], [1.027, 1.058, 6.086], [6.406, 2.176, 9.405], [3.034, 5.487, 8.271], [5.357, 1.945, 15.653], [7.544, 6.204, 6.994], [10.489, 7.861, 10.793], [8.376, 9.32, 8.234], [7.99, 9.906, 13.575], [5.77, 3.725, 11.015], [3.107, 3.1, 7.38], [0.102, 6.146, 7.216], [7.594, 2.522, 5.822], [7.888, 10.376, 5.954], [5.582, 3.853, 12.541], [9.104, 5.886, 6.687], [1.35, 9.315, 8.416], [1.595, 0.777, 11.895], [9.593, 10.343, 10.316], [0.415, 5.24, 11.186], [2.081, 4.222, 7.916], [1.308, 1.248, 7.691], [0.946, 4.78, 6.908], [2.177, 1.953, 5.307], [2.275, 3.292, 11.854], [8.712, 1.345, 8.015], [5.318, 7.71, 16.919], [7.343, 9.203, 6.954], [6.665, 4.953, 6.414], [7.978, 0.948, 13.106], [1.139, 9.95, 5.827], [9.847, 4.762, 16.184], [3.82, 5.922, 9.579], [8.544, 0.18, 9.138], [5.803, 9.532, 7.346], [6.145, 2.661, 7.885], [0.892, 7.412, 6.566], [7.179, 6.339, 8.573], [6.811, 6.331, 12.929], [1.51, 3.782, 9.36], [10.129, 9.256, 11.442], [2.012, 0.276, 8.802], [4.918, 3.121, 5.569], [2.876, 5.635, 10.817], [10.025, 1.533, 5.725], [1.786, 0.86, 10.277], [8.306, 5.687, 12.506], [4.991, 2.498, 10.221], [3.613, 2.255, 6.08], [4.654, 7.251, 9.174], [9.137, 9.153, 12.669], [2.01, 9.655, 22.844], [9.016, 7.983, 23.974], [0.277, 5.547, 22.366], [0.176, 6.281, 20.41], [9.018, 2.677, 21.79], [2.105, 2.344, 17.628], [9.026, 4.557, 22.871], [5.537, 2.748, 17.864], [5.753, 8.135, 20.389], [7.267, 6.738, 24.102], [3.945, 1.046, 17.778], [7.193, 1.108, 21.566], [5.514, 1.591, 23.548], [3.784, 8.874, 20.675], [1.452, 4.175, 18.207], [7.446, 1.634, 17.725], [0.369, 1.565, 12.577], [9.55, 1.757, 15.501], [3.757, 0.256, 23.381], [7.258, 0.255, 23.393], [5.514, 7.992, 23.967], [3.54, 6.237, 20.435], [5.629, 9.93, 19.303], [2.095, 1.63, 19.637], [1.746, 6.939, 18.502], [3.769, 9.178, 24.684], [5.576, 7.372, 18.555], [9.017, 1.587, 23.564], [0.185, 0.472, 19.584], [1.99, 8.27, 16.879], [3.801, 0.182, 19.668], [3.777, 5.55, 22.364], [3.76, 3.607, 21.313], [2.016, 1.591, 23.546], [7.266, 6.412, 20.386], [2.005, 7.084, 22.167], [8.548, 3.209, 16.613], [3.775, 1.057, 21.538], [0.289, 9.002, 20.349], [3.771, 3.547, 17.354], [2.022, 2.642, 21.761], [5.527, 4.564, 22.861], [2.972, 9.273, 15.165], [0.256, 0.253, 23.391], [5.507, 7.084, 22.162], [3.766, 6.736, 24.105], [0.305, 1.335, 17.746], [0.262, 9.173, 24.693], [2.336, 9.47, 18.635], [7.384, 0.525, 19.538], [7.256, 9.176, 24.693], [5.559, 1.91, 19.738], [2.026, 4.561, 22.863], [0.267, 6.732, 24.111], [7.296, 3.654, 21.339], [7.282, 5.548, 22.364], [0.285, 3.606, 21.346], [9.014, 10.004, 18.587], [9.1, 1.66, 19.997], [5.516, 9.656, 22.832], [4.2, 0.404, 15.913], [7.553, 9.06, 20.554], [0.356, 5.735, 14.575], [9.114, 7.78, 20.183], [5.539, 2.675, 21.729], [2.013, 7.987, 23.973], [1.673, 7.096, 13.69], [0.454, 9.364, 16.347], [0.44, 1.059, 21.573], [9.02, 7.08, 22.166], [9.01, 9.651, 22.847], [2.046, 7.837, 20.258], [2.715, 8.622, 13.319], [6.694, 4.088, 16.826], [0.878, 6.663, 16.296], [5.559, 4.562, 18.958], [10.489, 5.592, 17.986], [3.79, 7.111, 16.78], [8.762, 4.399, 18.401], [7.112, 5.675, 18.256], [8.272, 9.746, 15.144], [3.483, 4.058, 14.474], [3.522, 5.429, 18.404], [6.412, 6.632, 16.414], [5.351, 5.244, 10.162], [7.814, 3.422, 14.764], [9.32, 6.355, 13.568], [5.661, 4.021, 14.697], [2.446, 1.599, 15.703], [2.273, 2.757, 13.878], [0.555, 3.814, 14.053], [9.166, 2.515, 13.517], [4.463, 7.821, 12.698], [9.435, 0.006, 16.578], [8.941, 7.01, 18.35]]}, "structure_after_r2SCAN": {"cell_angstrom": [10.5, 10.5, 30.0], "elements": "Si O Si O O O O Si Si Si O Si Si O O O O O Si O O O Si Si O O Si O O Si Si O Si O O O O O Si O O Si O O O O O Si Si O O O O Si Si O O O O O O Si Si O O O O Si O Si O O O Hf Hf O Hf Hf O Hf Hf O O O O O O O O O Hf Hf Hf O O O O O O O Hf Hf Hf Hf O O O O Hf O O O Hf O O Hf O O O O O Hf O O O O O Hf O O O O Hf O Hf Hf Hf Hf O O O O O Hf Zr O O O Zr O O Zr O O Gd O O O O Gd O Zr O Zr O Zr O", "tags": "11111001000011011001110101010110000100111000010100101100000111001011101122211121121121111122211112121112121211111212221211212212111211111211122111111111111111111111111", "positions_angstrom": [[6.133, 6.793, 9.701], [5.278, 9.615, 16.442], [1.743, 4.455, 10.836], [2.84, 0.914, 12.918], [7.078, 0.728, 9.696], [4.228, 0.771, 6.254], [3.615, 0.023, 8.609], [10.118, 6.473, 10.383], [8.544, 1.323, 6.37], [1.654, 8.799, 6.874], [7.317, 7.693, 6.351], [6.32, 3.353, 6.406], [6.068, 7.915, 12.477], [7.186, 3.401, 10.215], [10.498, 6.438, 8.795], [6.667, 9.259, 13.114], [8.589, 6.372, 10.935], [3.289, 8.769, 6.705], [4.272, 9.977, 7.224], [6.429, 7.852, 10.849], [1.16, 9.82, 12.028], [8.479, 4.28, 12.373], [1.027, 1.058, 6.086], [6.403, 2.187, 9.412], [3.034, 5.487, 8.271], [5.305, 2.28, 15.594], [7.544, 6.204, 6.994], [10.611, 7.934, 10.823], [8.376, 9.32, 8.234], [8.02, 10.084, 13.522], [5.77, 3.763, 11.003], [3.107, 3.1, 7.38], [0.102, 6.146, 7.216], [7.594, 2.522, 5.822], [7.888, 10.376, 5.954], [5.572, 3.94, 12.52], [9.104, 5.886, 6.687], [1.35, 9.315, 8.416], [1.592, 0.976, 11.876], [9.626, 10.373, 10.28], [0.396, 5.287, 11.17], [2.081, 4.222, 7.916], [1.308, 1.248, 7.691], [0.946, 4.78, 6.908], [2.177, 1.953, 5.307], [2.297, 3.342, 11.799], [8.712, 1.345, 8.015], [5.261, 8.052, 16.854], [7.343, 9.203, 6.954], [6.665, 4.953, 6.414], [8.006, 1.127, 13.042], [1.139, 9.95, 5.827], [9.927, 4.985, 16.166], [3.819, 5.958, 9.567], [8.544, 0.18, 9.138], [5.803, 9.532, 7.346], [6.145, 2.661, 7.885], [0.892, 7.412, 6.566], [7.179, 6.339, 8.573], [6.804, 6.494, 12.941], [1.489, 3.807, 9.353], [10.186, 9.34, 11.446], [2.012, 0.276, 8.802], [4.918, 3.121, 5.569], [2.85, 5.708, 10.791], [10.025, 1.533, 5.725], [1.806, 0.93, 10.25], [8.305, 5.86, 12.507], [4.99, 2.523, 10.222], [3.613, 2.255, 6.08], [4.654, 7.278, 9.141], [9.164, 9.282, 12.65], [1.946, 10.021, 22.765], [8.952, 8.35, 23.896], [0.213, 5.913, 22.287], [0.093, 6.634, 20.327], [8.956, 3.049, 21.739], [2.065, 2.698, 17.615], [8.962, 4.924, 22.793], [5.509, 3.104, 17.825], [5.695, 8.497, 20.324], [7.203, 7.105, 24.023], [3.917, 1.396, 17.735], [7.124, 1.473, 21.504], [5.45, 1.958, 23.47], [3.737, 9.262, 20.641], [1.44, 4.524, 18.205], [7.395, 1.976, 17.678], [0.338, 1.755, 12.514], [9.47, 2.037, 15.452], [3.693, 0.622, 23.302], [7.194, 0.622, 23.314], [5.45, 8.358, 23.889], [3.502, 6.635, 20.384], [5.58, 10.284, 19.261], [2.041, 1.973, 19.58], [1.708, 7.303, 18.469], [3.705, 9.544, 24.606], [5.496, 7.722, 18.492], [8.953, 1.954, 23.486], [0.108, 0.862, 19.539], [1.94, 8.6, 16.846], [3.769, 0.547, 19.619], [3.713, 5.917, 22.286], [3.694, 3.984, 21.243], [1.952, 1.958, 23.468], [7.211, 6.783, 20.311], [1.941, 7.451, 22.089], [8.528, 3.534, 16.576], [3.717, 1.441, 21.48], [0.248, 9.373, 20.265], [3.74, 3.874, 17.299], [1.963, 3.016, 21.711], [5.463, 4.93, 22.783], [2.929, 9.602, 15.174], [0.192, 0.62, 23.313], [5.443, 7.45, 22.083], [3.702, 7.103, 24.026], [0.236, 1.729, 17.702], [0.198, 9.54, 24.614], [2.354, 9.804, 18.565], [7.322, 0.877, 19.503], [7.192, 9.543, 24.614], [5.501, 2.261, 19.687], [1.962, 4.928, 22.784], [0.203, 7.099, 24.032], [7.231, 4.015, 21.298], [7.218, 5.914, 22.285], [0.223, 3.972, 21.298], [8.958, 10.368, 18.567], [9.024, 2.028, 19.95], [5.451, 10.023, 22.754], [4.16, 0.746, 15.891], [7.5, 9.416, 20.489], [0.386, 5.971, 14.588], [9.065, 8.15, 20.119], [5.473, 3.043, 21.673], [1.949, 8.353, 23.894], [1.67, 7.373, 13.716], [0.417, 9.722, 16.372], [0.372, 1.44, 21.508], [8.955, 7.447, 22.088], [8.946, 10.017, 22.768], [2.017, 8.231, 20.204], [2.734, 8.891, 13.344], [6.685, 4.417, 16.783], [0.813, 6.995, 16.275], [5.548, 4.893, 18.907], [10.465, 5.944, 17.975], [3.736, 7.45, 16.687], [8.724, 4.761, 18.334], [7.083, 6.038, 18.198], [8.282, 9.959, 15.099], [3.415, 4.394, 14.393], [3.498, 5.786, 18.352], [6.355, 6.964, 16.354], [5.342, 5.284, 10.158], [7.848, 3.768, 14.717], [9.344, 6.509, 13.554], [5.654, 4.385, 14.667], [2.408, 1.925, 15.69], [2.26, 3.007, 13.874], [0.546, 4.054, 13.984], [9.151, 2.73, 13.48], [4.47, 8.007, 12.722], [9.365, 0.318, 16.556], [8.897, 7.37, 18.29]]}, "run_times": ["melt and quench of 2 cells with the learned potential PET-MAD, 64 runs (167 atoms): 2,199 to 8,080 s each on 4 vCPUs (AMD EPYC, Intel Xeon).", "r²SCAN relaxation in VASP, 128 runs (167 atoms): 835 to 5,429 s each on 16 vCPUs (AMD EPYC, Intel Xeon).", "HSE06 single point in VASP, 4 runs (167 atoms): 1,705 to 3,071 s each on 16 vCPUs (AMD EPYC, Intel Xeon)."]}